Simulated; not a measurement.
{"formula": "La2In5Sn", "space_group": "Pbam", "property": "orbital make-up of the electronic states", "method": {"name": "r²SCAN, with Löwdin's projections of the states", "program": "our DFT code", "known_error": "In our tests on 61 crystals, our DFT code and VASP agreed within 0.05 eV on a centre and 1 point on a share nine times in ten, but another choice of orbitals often changes a share by 10 to 60% of itself, and typically moves a centre by 0.1 eV, or by 0.3 for an early metal's d and 0.7 for a metal's p."}, "notes": ["Our DFT code projects the states on free atoms' orbitals, made orthogonal by Löwdin's method, and our own script averages over energy, so counts and shares are approximate.", "A shell's centre is the mean energy of the middle 80% of its filled states, over all its element's atoms, and its marks are the means around their 10% and 90% points. Its count includes its share of the bonds, so a formally empty shell has one too.", "Energies are from the Fermi level, and states are counted down to −12 eV, or −17 for La 5d, In 5s, In 5p, Sn 5s and Sn 5p. A shell may have gaps between its marks, so its centre is a mean and needn't be a level. Weight in a distant band can pull a mark far out, and the centre too.", "Densities of states are of both spins, and are converged to about 5%, except beside narrow peaks and in dips. Those at the Fermi level are averaged over about 0.1 eV, so beside a steep edge they take in its tail.", "The rest of the states lies in shells that aren't named, such as most elements' outer s, or in no orbital, as between the atoms. Most metals' empty p shells aren't projected on, so their neighbours' counts and shares take in part of that weight.", "The d shell of La is wide enough to take in part of the neighbours' states, so its weight in the filled states and at the Fermi level can be too high.", "The f shell of La is empty in the free atom, so its count is mixed in from other states, and its weight in the filled states and at the Fermi level depends much on the projection.", "These states are calculated without spin–orbit coupling, which would split In 5p and Sn 5p."], "values": {"filled_shells": {"La 5d": {"electrons_per_atom": 2.5, "centre_eV": -2.22, "lower_mark_eV": -6.0, "upper_mark_eV": -0.4}, "La 4f": {"electrons_per_atom": 0.1, "centre_eV": -1.16, "lower_mark_eV": -3.9, "upper_mark_eV": -0.2}, "In 5s": {"electrons_per_atom": 1.2, "centre_eV": -5.14, "lower_mark_eV": -7.7, "upper_mark_eV": -2.0}, "In 5p": {"electrons_per_atom": 1.8, "centre_eV": -2.62, "lower_mark_eV": -6.8, "upper_mark_eV": -0.6}, "Sn 5s": {"electrons_per_atom": 1.4, "centre_eV": -7.02, "lower_mark_eV": -8.6, "upper_mark_eV": -3.3}, "Sn 5p": {"electrons_per_atom": 2.4, "centre_eV": -2.35, "lower_mark_eV": -5.8, "upper_mark_eV": -0.8}}, "states_at_the_fermi_level_per_eV_per_atom": 0.39, "mean_states_per_eV_per_atom_in_ranges_from_the_fermi_level": {"−1.5 to 0 eV": 0.56, "−0.3 to 0 eV": 0.42, "0 to 0.3 eV": 0.5, "0 to 1.5 eV": 0.57}, "shares_at_the_fermi_level_percent": {"In 5p": 40, "La 5d": 28, "In 5s": 11, "Sn 5p": 9, "La 4f": 7, "Sn 5s": 2, "the rest": 3}, "states_at_the_fermi_level_per_eV_per_atom_of_its_element": {"La 5d": 0.44, "La 4f": 0.11, "In 5s": 0.068, "In 5p": 0.25, "Sn 5s": 0.065, "Sn 5p": 0.27}}, "structure": {"cell": {"a": 6.79, "b": 13.538, "c": 4.736}, "sites": [["La", "4g", 0.2398, 0.378, 0], ["In", "2b", 0, 0, 0.5], ["In", "4g", 0.2385, 0.1285, 0], ["In", "4h", 0.0093, 0.7508, 0.5], ["Sn", "2d", 0, 0.5, 0.5]], "relaxed_in": "r²SCAN", "starting_structure": "a calculated one from the Alexandria database"}, "ground_state": {"method": "r²SCAN", "program": "our DFT code", "energy_above_hull_meV_per_atom": 1, "magnetic_order": "none"}, "notes_on_the_results": {"notes": ["Within 1.5 eV of the Fermi level the density of states, per eV and atom and averaged over about 0.1 eV, is highest (0.85) at the lower end of that range. Within 1.5 eV of the Fermi level it is lowest (0.37) at −0.10 eV."]}, "run_times": {"this_property": ["Our DFT code, r²SCAN single point with density of states (16 atoms, 144 k-points, 700-point k-mesh for the density of states): 63 s on 16 vCPUs (AMD EPYC)."]}}